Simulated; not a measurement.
{"material": "amorphous Ti₀.₆Ta₀.₄O₁.₈₉N₀.₂₁ on GaN", "family": "amorphous insulators on GaN and silicon carbide", "design": {"channel": "GaN", "host": "Ti", "guest": "Ta", "share": 0.4, "nitrogen": 0.1}, "what": "one periodic stack of amorphous Ti₀.₆Ta₀.₄O₁.₈₉N₀.₂₁ and GaN(0001), with two interfaces", "formula": "Ga120Ta14Ti21H18N128O74", "method": "Quenched from the melt with the learned potential PET-MAD, and partly relaxed in r²SCAN with the channel's inner planes held. The barriers use this stack's line-up, HSE06 edges for the channel, and dielectric-dependent PBE0 edges for the vibrating glass. The channel is two mirrored halves, whose backs are capped with hydrogen and face each other across a gap.", "check_against_measurements": {"summary": "Barriers for holes were compared with 18 photoemission values from three groups, mostly of simple oxides on GaN. A change of insulator within one group's values was 0.63 eV off, against 1.03 eV for predicting no change, but among the metal oxides alone it was hardly better than predicting no change. Barriers for electrons failed the same check (1.6 eV off, no better than no change), and oxynitrides, the interface's own dipole and the other properties are unchecked.", "properties": {"barrier for holes": {"bar": "missed, with an error in a change of 0.63 eV, where 0.5 was allowed and predicting no change gives 1.03", "least_change_taken_as_resolved": "0.65 eV"}}, "failed": {"barrier for electrons": "an error in a change of 1.63 eV, against a bar of 0.50 and 1.60 for predicting no change"}}, "known_limit": "Against 12 measured cases on GaN and SiC, ten of this method's conduction edges were within about 0.8 eV, as often high as low. MgO's was about 3 eV too low, and that of an oxide of Al and Ti 1.5 eV too high. So a change in the barrier for electrons between insulators was no better than predicting none.", "caveats": ["By our own rule, a cell is partly crystallised if its cations' strongest Bragg peak is over half a perfect crystal's. Glassy ones have 0.15 to 0.4 of it, and some lie between.", "The hybrid's gaps of these glasses can miss those of real films by about 2 eV either way. Silica's is 9.9 eV against a measured 8.9 (Afanas'ev and Stesmans, 2000), and MgO's barriers on GaN are 2.3 eV for holes and 0.1 for electrons, against a measured 1.2 and 2.8 (Supardan and colleagues, 2019)."], "against_photoemission": "This very pair wasn't compared. In the check's TiO₂ on GaN, the insulator's conduction edge over the channel's valence edge is 0.53 eV above one group's measured value, and the barrier for holes is 0.34 eV above one group's measured value. Nitrogen moves the valence edge, and this design may miss by another amount.", "quench_ps": 13.8, "partly_crystallised": false, "strongest_bragg_peak_of_the_cations": 0.249, "barriers_ev": {"electrons": 0.907, "holes": 0.289}, "r2scan_gap_at_one_k_point_ev": 1.494, "largest_force_left_ev_angstrom": 0.281, "structure_from_learned_potential": {"lattice_angstrom": [[9.567, 5.524, 0.0], [-9.567, 5.524, 0.0], [0.0, 0.0, 46.145]], "sites_fractional": [["Ga", 0.9984, 0.5022, 0.6076], ["Ga", 0.1598, 0.8328, 0.6073], ["Ga", 0.994, 0.9989, 0.6085], ["Ga", 0.1604, 0.3289, 0.6061], ["Ga", 0.3318, 0.669, 0.6063], ["Ga", 0.333, 0.1686, 0.6065], ["Ga", 0.4961, 0.5007, 0.6066], ["Ga", 0.6629, 0.8339, 0.6088], ["Ga", 0.4988, 0.0012, 0.6083], ["Ga", 0.6626, 0.3319, 0.6065], ["Ga", 0.8265, 0.6667, 0.6072], ["Ga", 0.8285, 0.165, 0.6094], ["N", 0.1641, 0.6683, 0.5938], ["N", 0.3311, 0.999, 0.5949], ["N", 0.1611, 0.1614, 0.5935], ["N", 0.3274, 0.4989, 0.5937], ["N", 0.5, 0.8363, 0.5936], ["N", 0.5001, 0.3369, 0.5928], ["N", 0.6602, 0.668, 0.5934], ["N", 0.8292, 0.0003, 0.5948], ["N", 0.665, 0.1653, 0.5936], ["N", 0.8306, 0.5008, 0.5944], ["N", 0.9937, 0.8337, 0.5932], ["N", 0.9939, 0.3318, 0.5948], ["Ga", 0.1663, 0.667, 0.5516], ["Ga", 0.3335, 0.9996, 0.552], ["Ga", 0.1655, 0.1651, 0.5515], ["Ga", 0.3329, 0.5, 0.5514], ["Ga", 0.501, 0.8343, 0.5517], ["Ga", 0.5004, 0.3341, 0.5511], ["Ga", 0.666, 0.6673, 0.5515], ["Ga", 0.8328, 0.9999, 0.5522], ["Ga", 0.6667, 0.1659, 0.5517], ["Ga", 0.833, 0.5003, 0.5519], ["Ga", 0.9991, 0.8338, 0.5515], ["Ga", 0.9985, 0.3327, 0.552], ["N", 0.0, 0.5, 0.5379], ["N", 0.1667, 0.8333, 0.5379], ["N", 0.0, 0.0, 0.5379], ["N", 0.1667, 0.3333, 0.5379], ["N", 0.3333, 0.6667, 0.5379], ["N", 0.3333, 0.1667, 0.5379], ["N", 0.5, 0.5, 0.5379], ["N", 0.6667, 0.8333, 0.5379], ["N", 0.5, 0.0, 0.5379], ["N", 0.6667, 0.3333, 0.5379], ["N", 0.8333, 0.6667, 0.5379], ["N", 0.8333, 0.1667, 0.5379], ["Ga", 0.0, 0.5, 0.4955], ["Ga", 0.1667, 0.8333, 0.4955], ["Ga", 0.0, 0.0, 0.4955], ["Ga", 0.1667, 0.3333, 0.4955], ["Ga", 0.3333, 0.6667, 0.4955], ["Ga", 0.3333, 0.1667, 0.4955], ["Ga", 0.5, 0.5, 0.4955], ["Ga", 0.6667, 0.8333, 0.4955], ["Ga", 0.5, 0.0, 0.4955], ["Ga", 0.6667, 0.3333, 0.4955], ["Ga", 0.8333, 0.6667, 0.4955], ["Ga", 0.8333, 0.1667, 0.4955], ["N", 0.1667, 0.6667, 0.4816], ["N", 0.3333, 1.0, 0.4816], ["N", 0.1667, 0.1667, 0.4816], ["N", 0.3333, 0.5, 0.4816], ["N", 0.5, 0.8333, 0.4816], ["N", 0.5, 0.3333, 0.4816], ["N", 0.6667, 0.6667, 0.4816], ["N", 0.8333, 1.0, 0.4816], ["N", 0.6667, 0.1667, 0.4816], ["N", 0.8333, 0.5, 0.4816], ["N", 0.0, 0.8333, 0.4816], ["N", 1.0, 0.3333, 0.4816], ["Ga", 0.1667, 0.6667, 0.4392], ["Ga", 0.3333, 1.0, 0.4392], ["Ga", 0.1667, 0.1667, 0.4392], ["Ga", 0.3333, 0.5, 0.4392], ["Ga", 0.5, 0.8333, 0.4392], ["Ga", 0.5, 0.3333, 0.4392], ["Ga", 0.6667, 0.6667, 0.4392], ["Ga", 0.8333, 1.0, 0.4392], ["Ga", 0.6667, 0.1667, 0.4392], ["Ga", 0.8333, 0.5, 0.4392], ["Ga", 0.0, 0.8333, 0.4392], ["Ga", 1.0, 0.3333, 0.4392], ["N", 0.0, 0.5, 0.4253], ["N", 0.1667, 0.8333, 0.4253], ["N", 0.0, 0.0, 0.4253], ["N", 0.1667, 0.3333, 0.4253], ["N", 0.3333, 0.6667, 0.4253], ["N", 0.3333, 0.1667, 0.4253], ["N", 0.5, 0.5, 0.4253], ["N", 0.6667, 0.8333, 0.4253], ["N", 0.5, 0.0, 0.4253], ["N", 0.6667, 0.3333, 0.4253], ["N", 0.8333, 0.6667, 0.4253], ["N", 0.8333, 0.1667, 0.4253], ["Ga", 0.0, 0.5, 0.3829], ["Ga", 0.1667, 0.8333, 0.3829], ["Ga", 0.0, 0.0, 0.3829], ["Ga", 0.1667, 0.3333, 0.3829], ["Ga", 0.3333, 0.6667, 0.3829], ["Ga", 0.3333, 0.1667, 0.3829], ["Ga", 0.5, 0.5, 0.3829], ["Ga", 0.6667, 0.8333, 0.3829], ["Ga", 0.5, 0.0, 0.3829], ["Ga", 0.6667, 0.3333, 0.3829], ["Ga", 0.8333, 0.6667, 0.3829], ["Ga", 0.8333, 0.1667, 0.3829], ["N", 0.1667, 0.6667, 0.369], ["N", 0.3333, 1.0, 0.369], ["N", 0.1667, 0.1667, 0.369], ["N", 0.3333, 0.5, 0.369], ["N", 0.5, 0.8333, 0.369], ["N", 0.5, 0.3333, 0.369], ["N", 0.6667, 0.6667, 0.369], ["N", 0.8333, 1.0, 0.369], ["N", 0.6667, 0.1667, 0.369], ["N", 0.8333, 0.5, 0.369], ["N", 0.0, 0.8333, 0.369], ["N", 1.0, 0.3333, 0.369], ["H", 0.3333, 1.0, 0.3469], ["H", 0.1667, 0.1667, 0.3469], ["H", 0.3333, 0.5, 0.3469], ["H", 0.5, 0.8333, 0.3469], ["H", 0.6667, 0.6667, 0.3469], ["H", 0.6667, 0.1667, 0.3469], ["H", 0.8333, 0.5, 0.3469], ["H", 0.0, 0.8333, 0.3469], ["H", 1.0, 0.3333, 0.3469], ["Ga", 0.0049, 0.5076, 0.9971], ["Ga", 0.168, 0.8338, 0.9983], ["Ga", 0.0016, 0.0001, 0.0009], ["Ga", 0.1704, 0.3343, 0.9993], ["Ga", 0.3391, 0.6703, 0.0009], ["Ga", 0.3335, 0.1677, 0.0013], ["Ga", 0.4969, 0.4989, 0.0006], ["Ga", 0.662, 0.8362, 0.001], ["Ga", 0.4963, 0.9995, 0.0018], ["Ga", 0.669, 0.3412, 0.9991], ["Ga", 0.8317, 0.6697, 0.001], ["Ga", 0.8343, 0.1683, 0.0069], ["N", 0.1707, 0.6698, 0.0133], ["N", 0.3309, 0.0002, 0.0146], ["N", 0.1658, 0.1672, 0.0146], ["N", 0.3309, 0.4995, 0.0142], ["N", 0.5024, 0.8391, 0.0162], ["N", 0.5004, 0.332, 0.0146], ["N", 0.6632, 0.6692, 0.0143], ["N", 0.8349, 0.0011, 0.0145], ["N", 0.6672, 0.1707, 0.0129], ["N", 0.8386, 0.5052, 0.0134], ["N", 0.0021, 0.8343, 0.0136], ["N", 0.0024, 0.3374, 0.0123], ["Ga", 0.1674, 0.6676, 0.0556], ["Ga", 0.332, 0.9994, 0.0564], ["Ga", 0.1669, 0.1669, 0.0565], ["Ga", 0.3334, 0.5, 0.0563], ["Ga", 0.5002, 0.8337, 0.0573], ["Ga", 0.5, 0.3329, 0.0564], ["Ga", 0.6659, 0.6665, 0.0564], ["Ga", 0.8336, 0.9985, 0.0573], ["Ga", 0.6649, 0.1674, 0.0567], ["Ga", 0.8346, 0.5008, 0.0557], ["Ga", 0.0011, 0.8332, 0.0561], ["Ga", 0.0028, 0.3365, 0.0563], ["N", 0.0, 0.5, 0.0702], ["N", 0.1667, 0.8333, 0.0702], ["N", 0.0, 0.0, 0.0702], ["N", 0.1667, 0.3333, 0.0702], ["N", 0.3333, 0.6667, 0.0702], ["N", 0.3333, 0.1667, 0.0702], ["N", 0.5, 0.5, 0.0702], ["N", 0.6667, 0.8333, 0.0702], ["N", 0.5, 0.0, 0.0702], ["N", 0.6667, 0.3333, 0.0702], ["N", 0.8333, 0.6667, 0.0702], ["N", 0.8333, 0.1667, 0.0702], ["Ga", 0.0, 0.5, 0.1126], ["Ga", 0.1667, 0.8333, 0.1126], ["Ga", 0.0, 0.0, 0.1126], ["Ga", 0.1667, 0.3333, 0.1126], ["Ga", 0.3333, 0.6667, 0.1126], ["Ga", 0.3333, 0.1667, 0.1126], ["Ga", 0.5, 0.5, 0.1126], ["Ga", 0.6667, 0.8333, 0.1126], ["Ga", 0.5, 0.0, 0.1126], ["Ga", 0.6667, 0.3333, 0.1126], ["Ga", 0.8333, 0.6667, 0.1126], ["Ga", 0.8333, 0.1667, 0.1126], ["N", 0.1667, 0.6667, 0.1264], ["N", 0.3333, 1.0, 0.1264], ["N", 0.1667, 0.1667, 0.1264], ["N", 0.3333, 0.5, 0.1264], ["N", 0.5, 0.8333, 0.1264], ["N", 0.5, 0.3333, 0.1264], ["N", 0.6667, 0.6667, 0.1264], ["N", 0.8333, 1.0, 0.1264], ["N", 0.6667, 0.1667, 0.1264], ["N", 0.8333, 0.5, 0.1264], ["N", 0.0, 0.8333, 0.1264], ["N", 1.0, 0.3333, 0.1264], ["Ga", 0.1667, 0.6667, 0.1688], ["Ga", 0.3333, 1.0, 0.1688], ["Ga", 0.1667, 0.1667, 0.1688], ["Ga", 0.3333, 0.5, 0.1688], ["Ga", 0.5, 0.8333, 0.1688], ["Ga", 0.5, 0.3333, 0.1688], ["Ga", 0.6667, 0.6667, 0.1688], ["Ga", 0.8333, 1.0, 0.1688], ["Ga", 0.6667, 0.1667, 0.1688], ["Ga", 0.8333, 0.5, 0.1688], ["Ga", 0.0, 0.8333, 0.1688], ["Ga", 1.0, 0.3333, 0.1688], ["N", 0.0, 0.5, 0.1827], ["N", 0.1667, 0.8333, 0.1827], ["N", 0.0, 0.0, 0.1827], ["N", 0.1667, 0.3333, 0.1827], ["N", 0.3333, 0.6667, 0.1827], ["N", 0.3333, 0.1667, 0.1827], ["N", 0.5, 0.5, 0.1827], ["N", 0.6667, 0.8333, 0.1827], ["N", 0.5, 0.0, 0.1827], ["N", 0.6667, 0.3333, 0.1827], ["N", 0.8333, 0.6667, 0.1827], ["N", 0.8333, 0.1667, 0.1827], ["Ga", 0.0, 0.5, 0.2251], ["Ga", 0.1667, 0.8333, 0.2251], ["Ga", 0.0, 0.0, 0.2251], ["Ga", 0.1667, 0.3333, 0.2251], ["Ga", 0.3333, 0.6667, 0.2251], ["Ga", 0.3333, 0.1667, 0.2251], ["Ga", 0.5, 0.5, 0.2251], ["Ga", 0.6667, 0.8333, 0.2251], ["Ga", 0.5, 0.0, 0.2251], ["Ga", 0.6667, 0.3333, 0.2251], ["Ga", 0.8333, 0.6667, 0.2251], ["Ga", 0.8333, 0.1667, 0.2251], ["N", 0.1667, 0.6667, 0.239], ["N", 0.3333, 1.0, 0.239], ["N", 0.1667, 0.1667, 0.239], ["N", 0.3333, 0.5, 0.239], ["N", 0.5, 0.8333, 0.239], ["N", 0.5, 0.3333, 0.239], ["N", 0.6667, 0.6667, 0.239], ["N", 0.8333, 1.0, 0.239], ["N", 0.6667, 0.1667, 0.239], ["N", 0.8333, 0.5, 0.239], ["N", 0.0, 0.8333, 0.239], ["N", 1.0, 0.3333, 0.239], ["H", 0.3333, 1.0, 0.2611], ["H", 0.1667, 0.1667, 0.2611], ["H", 0.3333, 0.5, 0.2611], ["H", 0.5, 0.8333, 0.2611], ["H", 0.6667, 0.6667, 0.2611], ["H", 0.6667, 0.1667, 0.2611], ["H", 0.8333, 0.5, 0.2611], ["H", 0.0, 0.8333, 0.2611], ["H", 1.0, 0.3333, 0.2611], ["Ta", 0.142, 0.1478, 0.9386], ["Ti", 0.3102, 0.5936, 0.7146], ["O", 0.4126, 0.702, 0.9645], ["Ti", 0.9768, 0.825, 0.6661], ["N", 0.3222, 0.7953, 0.6993], ["O", 0.87, 0.8924, 0.9051], ["O", 0.6063, 0.1787, 0.7656], ["O", 0.8288, 0.2259, 0.7451], ["O", 0.077, 0.9341, 0.7001], ["O", 0.7318, 0.4548, 0.7955], ["O", 0.9393, 0.1109, 0.7053], ["O", 0.1613, 0.3038, 0.6454], ["O", 0.5617, 0.1798, 0.7044], ["O", 0.9564, 0.9805, 0.6498], ["O", 0.0385, 0.5284, 0.9585], ["O", 0.6511, 0.8298, 0.6503], ["Ta", 0.7944, 0.3367, 0.7781], ["O", 0.7682, 0.6819, 0.7541], ["O", 0.341, 0.5094, 0.7457], ["N", 0.5743, 0.1321, 0.8628], ["Ta", 0.4295, 0.1617, 0.8867], ["O", 0.3048, 0.7282, 0.9177], ["O", 0.3307, 0.8513, 0.8587], ["O", 0.2629, 0.6831, 0.7516], ["Ti", 0.1153, 0.6007, 0.9233], ["O", 0.1563, 0.2312, 0.7469], ["O", 0.9389, 0.6661, 0.6949], ["O", 0.3013, 0.1361, 0.9613], ["O", 0.7438, 0.4326, 0.7422], ["N", 0.5141, 0.3175, 0.9093], ["Ti", 0.666, 0.1814, 0.6708], ["O", 0.7543, 0.6977, 0.862], ["Ti", 0.6461, 0.0599, 0.7369], ["O", 0.1142, 0.8327, 0.6458], ["O", 0.1099, 0.5216, 0.7083], ["Ta", 0.6545, 0.6602, 0.6723], ["O", 0.0281, 0.6592, 0.8995], ["N", 0.2252, 0.0734, 0.9074], ["O", 0.6824, 0.8858, 0.9612], ["O", 0.4533, 0.946, 0.75], ["O", 0.016, 0.3749, 0.8425], ["Ta", 0.3372, 0.3776, 0.7722], ["O", 0.2234, 0.4535, 0.7966], ["O", 0.0168, 0.7282, 0.8468], ["O", 0.6085, 0.6514, 0.9225], ["O", 0.6049, 0.8866, 0.9056], ["Ti", 0.2959, 0.1491, 0.8223], ["O", 0.4706, 0.9844, 0.9621], ["Ta", 0.6191, 0.4647, 0.9354], ["O", 0.3571, 0.2148, 0.6443], ["Ti", 0.7592, 0.2618, 0.8532], ["O", 0.2832, 0.0309, 0.7427], ["O", 0.4917, 0.4661, 0.9625], ["O", 0.9029, 0.982, 0.8538], ["O", 0.177, 0.8385, 0.9578], ["Ti", 0.5129, 0.9457, 0.8735], ["O", 0.1779, 0.3049, 0.96], ["O", 0.8151, 0.7001, 0.9623], ["Ti", 0.415, 0.0791, 0.773], ["Ti", 0.1712, 0.5821, 0.7835], ["Ti", 0.0729, 0.0641, 0.8728], ["O", 0.8426, 0.2138, 0.8814], ["O", 0.8118, 0.141, 0.6507], ["Ti", 0.2999, 0.9912, 0.9376], ["O", 0.8034, 0.8139, 0.6958], ["O", 0.3563, 0.7088, 0.645], ["N", 0.1311, 0.231, 0.8548], ["N", 0.7994, 0.6803, 0.6471], ["O", 0.3206, 0.9933, 0.8066], ["O", 0.0749, 0.7657, 0.7448], ["O", 0.2149, 0.2369, 0.8028], ["O", 0.5044, 0.509, 0.7906], ["O", 0.4064, 0.2314, 0.7852], ["Ti", 0.1707, 0.0899, 0.7246], ["O", 0.0137, 0.5173, 0.6473], ["Ta", 0.3172, 0.3362, 0.6659], ["O", 0.1918, 0.7077, 0.8087], ["O", 0.7325, 0.9733, 0.7509], ["Ta", 0.9363, 0.1151, 0.7518], ["Ta", 0.4707, 0.8332, 0.6729], ["O", 0.6228, 0.4957, 0.6926], ["Ti", 0.0852, 0.2912, 0.819], ["N", 0.9826, 0.9669, 0.7491], ["Ta", 0.8682, 0.6187, 0.8742], ["Ti", 0.0329, 0.3074, 0.88], ["Ti", 0.1966, 0.8354, 0.8354], ["Ta", 0.762, 0.7989, 0.9375], ["O", 0.7895, 0.4383, 0.8598], ["O", 0.7715, 0.2442, 0.8129], ["O", 0.4839, 0.5095, 0.6476], ["Ti", 0.2699, 0.8364, 0.7336], ["O", 0.5056, 0.7025, 0.6955], ["O", 0.9881, 0.4659, 0.7763], ["O", 0.6866, 0.3769, 0.9605], ["O", 0.9598, 0.1748, 0.7906], ["O", 0.5182, 0.005, 0.6492], ["O", 0.6161, 0.8859, 0.8518], ["Ta", 0.9717, 0.5157, 0.6857], ["Ti", 0.8342, 0.0146, 0.6761], ["O", 0.9956, 0.0033, 0.9599], ["O", 0.7794, 0.5723, 0.911], ["Ti", 0.6019, 0.3556, 0.7167], ["O", 0.2929, 0.4624, 0.6908], ["N", 0.4297, 0.9998, 0.9094], ["Ti", 0.7446, 0.8544, 0.8708], ["O", 0.6553, 0.2923, 0.6454], ["O", 0.4103, 0.2463, 0.8502], ["O", 0.6558, 0.0053, 0.6957], ["O", 0.0466, 0.171, 0.9068], ["O", 0.2881, 0.2183, 0.6986], ["Ta", 0.9308, 0.7924, 0.7316], ["O", 0.1081, 0.455, 0.9032], ["Ti", 0.6496, 0.5124, 0.7697], ["O", 0.8144, 0.3445, 0.6909], ["O", 0.4927, 0.3841, 0.7434], ["O", 0.1694, 0.0004, 0.8464], ["Ta", 0.473, 0.8446, 0.9365]]}, "structure_after_r2scan": {"lattice_angstrom": [[9.567, 5.524, 0.0], [-9.567, 5.524, 0.0], [0.0, 0.0, 46.145]], "sites_fractional": [["Ga", 0.0011, 0.5009, 0.6077], ["Ga", 0.1637, 0.8322, 0.6069], ["Ga", 0.9978, 0.9982, 0.6085], ["Ga", 0.1644, 0.3282, 0.6067], ["Ga", 0.3349, 0.6686, 0.6069], ["Ga", 0.3354, 0.1672, 0.6062], ["Ga", 0.5005, 0.5002, 0.6071], ["Ga", 0.6667, 0.8329, 0.6089], ["Ga", 0.5026, 0.0005, 0.6082], ["Ga", 0.6661, 0.3313, 0.6064], ["Ga", 0.8311, 0.6665, 0.6076], ["Ga", 0.8323, 0.1645, 0.6096], ["N", 0.1672, 0.6669, 0.5939], ["N", 0.3349, 0.9983, 0.5946], ["N", 0.1641, 0.1611, 0.5933], ["N", 0.3316, 0.4987, 0.5943], ["N", 0.5033, 0.8354, 0.5937], ["N", 0.5032, 0.3364, 0.5928], ["N", 0.664, 0.6673, 0.5937], ["N", 0.8324, 0.9996, 0.5948], ["N", 0.6685, 0.1645, 0.5936], ["N", 0.834, 0.5003, 0.5943], ["N", 0.9974, 0.8334, 0.5932], ["N", 0.9979, 0.3312, 0.595], ["Ga", 0.1668, 0.6668, 0.5517], ["Ga", 0.3339, 0.9996, 0.552], ["Ga", 0.1657, 0.1651, 0.5515], ["Ga", 0.3333, 0.5, 0.5518], ["Ga", 0.5013, 0.8342, 0.5518], ["Ga", 0.5009, 0.3343, 0.5512], ["Ga", 0.6663, 0.6672, 0.5517], ["Ga", 0.8331, 0.9999, 0.5523], ["Ga", 0.6672, 0.1659, 0.5517], ["Ga", 0.8335, 0.5004, 0.5519], ["Ga", 0.9994, 0.8338, 0.5516], ["Ga", 0.999, 0.3325, 0.5522], ["N", 0.0, 0.5, 0.5379], ["N", 0.1667, 0.8333, 0.5379], ["N", 0.0, 0.0, 0.5379], ["N", 0.1667, 0.3333, 0.5379], ["N", 0.3333, 0.6667, 0.5379], ["N", 0.3333, 0.1667, 0.5379], ["N", 0.5, 0.5, 0.5379], ["N", 0.6667, 0.8333, 0.5379], ["N", 0.5, 0.0, 0.5379], ["N", 0.6667, 0.3333, 0.5379], ["N", 0.8333, 0.6667, 0.5379], ["N", 0.8333, 0.1667, 0.5379], ["Ga", 0.0, 0.5, 0.4955], ["Ga", 0.1667, 0.8333, 0.4955], ["Ga", 0.0, 0.0, 0.4955], ["Ga", 0.1667, 0.3333, 0.4955], ["Ga", 0.3333, 0.6667, 0.4955], ["Ga", 0.3333, 0.1667, 0.4955], ["Ga", 0.5, 0.5, 0.4955], ["Ga", 0.6667, 0.8333, 0.4955], ["Ga", 0.5, 0.0, 0.4955], ["Ga", 0.6667, 0.3333, 0.4955], ["Ga", 0.8333, 0.6667, 0.4955], ["Ga", 0.8333, 0.1667, 0.4955], ["N", 0.1667, 0.6667, 0.4816], ["N", 0.3333, 1.0, 0.4816], ["N", 0.1667, 0.1667, 0.4816], ["N", 0.3333, 0.5, 0.4816], ["N", 0.5, 0.8333, 0.4816], ["N", 0.5, 0.3333, 0.4816], ["N", 0.6667, 0.6667, 0.4816], ["N", 0.8333, 1.0, 0.4816], ["N", 0.6667, 0.1667, 0.4816], ["N", 0.8333, 0.5, 0.4816], ["N", 0.0, 0.8333, 0.4816], ["N", 1.0, 0.3333, 0.4816], ["Ga", 0.1667, 0.6667, 0.4392], ["Ga", 0.3333, 1.0, 0.4392], ["Ga", 0.1667, 0.1667, 0.4392], ["Ga", 0.3333, 0.5, 0.4392], ["Ga", 0.5, 0.8333, 0.4392], ["Ga", 0.5, 0.3333, 0.4392], ["Ga", 0.6667, 0.6667, 0.4392], ["Ga", 0.8333, 1.0, 0.4392], ["Ga", 0.6667, 0.1667, 0.4392], ["Ga", 0.8333, 0.5, 0.4392], ["Ga", 0.0, 0.8333, 0.4392], ["Ga", 1.0, 0.3333, 0.4392], ["N", 0.0, 0.5, 0.4253], ["N", 0.1667, 0.8333, 0.4253], ["N", 0.0, 0.0, 0.4253], ["N", 0.1667, 0.3333, 0.4253], ["N", 0.3333, 0.6667, 0.4253], ["N", 0.3333, 0.1667, 0.4253], ["N", 0.5, 0.5, 0.4253], ["N", 0.6667, 0.8333, 0.4253], ["N", 0.5, 0.0, 0.4253], ["N", 0.6667, 0.3333, 0.4253], ["N", 0.8333, 0.6667, 0.4253], ["N", 0.8333, 0.1667, 0.4253], ["Ga", 0.0, 0.5, 0.3829], ["Ga", 0.1667, 0.8333, 0.3829], ["Ga", 0.0, 0.0, 0.3829], ["Ga", 0.1667, 0.3333, 0.3829], ["Ga", 0.3333, 0.6667, 0.3829], ["Ga", 0.3333, 0.1667, 0.3829], ["Ga", 0.5, 0.5, 0.3829], ["Ga", 0.6667, 0.8333, 0.3829], ["Ga", 0.5, 0.0, 0.3829], ["Ga", 0.6667, 0.3333, 0.3829], ["Ga", 0.8333, 0.6667, 0.3829], ["Ga", 0.8333, 0.1667, 0.3829], ["N", 0.1667, 0.6667, 0.369], ["N", 0.3333, 1.0, 0.369], ["N", 0.1667, 0.1667, 0.369], ["N", 0.3333, 0.5, 0.369], ["N", 0.5, 0.8333, 0.369], ["N", 0.5, 0.3333, 0.369], ["N", 0.6667, 0.6667, 0.369], ["N", 0.8333, 1.0, 0.369], ["N", 0.6667, 0.1667, 0.369], ["N", 0.8333, 0.5, 0.369], ["N", 0.0, 0.8333, 0.369], ["N", 1.0, 0.3333, 0.369], ["H", 0.3333, 1.0, 0.3469], ["H", 0.1667, 0.1667, 0.3469], ["H", 0.3333, 0.5, 0.3469], ["H", 0.5, 0.8333, 0.3469], ["H", 0.6667, 0.6667, 0.3469], ["H", 0.6667, 0.1667, 0.3469], ["H", 0.8333, 0.5, 0.3469], ["H", 0.0, 0.8333, 0.3469], ["H", 1.0, 0.3333, 0.3469], ["Ga", 0.005, 0.5058, 0.9976], ["Ga", 0.1689, 0.8334, 0.9987], ["Ga", 0.0006, 0.9996, 0.0002], ["Ga", 0.1694, 0.3333, 0.9986], ["Ga", 0.335, 0.6674, 0.0023], ["Ga", 0.3329, 0.1673, 0.0023], ["Ga", 0.4969, 0.4958, 0.9994], ["Ga", 0.6595, 0.8318, 0.0008], ["Ga", 0.4965, 0.9981, 0.002], ["Ga", 0.6691, 0.3395, 0.9991], ["Ga", 0.8299, 0.67, 0.9983], ["Ga", 0.8337, 0.1673, 0.0064], ["N", 0.1681, 0.6689, 0.0142], ["N", 0.3313, 0.9996, 0.0151], ["N", 0.1641, 0.1663, 0.0147], ["N", 0.3317, 0.4968, 0.0141], ["N", 0.5013, 0.837, 0.0164], ["N", 0.5013, 0.3313, 0.0149], ["N", 0.6628, 0.6663, 0.0138], ["N", 0.8326, 0.9988, 0.0138], ["N", 0.667, 0.1696, 0.0133], ["N", 0.8384, 0.5066, 0.0126], ["N", 0.0002, 0.8328, 0.0127], ["N", 0.002, 0.3353, 0.0127], ["Ga", 0.1668, 0.6675, 0.056], ["Ga", 0.3321, 0.9993, 0.0566], ["Ga", 0.1664, 0.1669, 0.0564], ["Ga", 0.3335, 0.4992, 0.056], ["Ga", 0.5003, 0.8337, 0.0573], ["Ga", 0.5003, 0.3333, 0.0564], ["Ga", 0.666, 0.6659, 0.0559], ["Ga", 0.8333, 0.9982, 0.0568], ["Ga", 0.665, 0.1674, 0.0566], ["Ga", 0.8347, 0.5018, 0.0552], ["Ga", 0.0003, 0.8326, 0.0554], ["Ga", 0.0028, 0.3361, 0.0561], ["N", 0.0, 0.5, 0.0702], ["N", 0.1667, 0.8333, 0.0702], ["N", 0.0, 0.0, 0.0702], ["N", 0.1667, 0.3333, 0.0702], ["N", 0.3333, 0.6667, 0.0702], ["N", 0.3333, 0.1667, 0.0702], ["N", 0.5, 0.5, 0.0702], ["N", 0.6667, 0.8333, 0.0702], ["N", 0.5, 0.0, 0.0702], ["N", 0.6667, 0.3333, 0.0702], ["N", 0.8333, 0.6667, 0.0702], ["N", 0.8333, 0.1667, 0.0702], ["Ga", 0.0, 0.5, 0.1126], ["Ga", 0.1667, 0.8333, 0.1126], ["Ga", 0.0, 0.0, 0.1126], ["Ga", 0.1667, 0.3333, 0.1126], ["Ga", 0.3333, 0.6667, 0.1126], ["Ga", 0.3333, 0.1667, 0.1126], ["Ga", 0.5, 0.5, 0.1126], ["Ga", 0.6667, 0.8333, 0.1126], ["Ga", 0.5, 0.0, 0.1126], ["Ga", 0.6667, 0.3333, 0.1126], ["Ga", 0.8333, 0.6667, 0.1126], ["Ga", 0.8333, 0.1667, 0.1126], ["N", 0.1667, 0.6667, 0.1264], ["N", 0.3333, 1.0, 0.1264], ["N", 0.1667, 0.1667, 0.1264], ["N", 0.3333, 0.5, 0.1264], ["N", 0.5, 0.8333, 0.1264], ["N", 0.5, 0.3333, 0.1264], ["N", 0.6667, 0.6667, 0.1264], ["N", 0.8333, 1.0, 0.1264], ["N", 0.6667, 0.1667, 0.1264], ["N", 0.8333, 0.5, 0.1264], ["N", 0.0, 0.8333, 0.1264], ["N", 1.0, 0.3333, 0.1264], ["Ga", 0.1667, 0.6667, 0.1688], ["Ga", 0.3333, 1.0, 0.1688], ["Ga", 0.1667, 0.1667, 0.1688], ["Ga", 0.3333, 0.5, 0.1688], ["Ga", 0.5, 0.8333, 0.1688], ["Ga", 0.5, 0.3333, 0.1688], ["Ga", 0.6667, 0.6667, 0.1688], ["Ga", 0.8333, 1.0, 0.1688], ["Ga", 0.6667, 0.1667, 0.1688], ["Ga", 0.8333, 0.5, 0.1688], ["Ga", 0.0, 0.8333, 0.1688], ["Ga", 1.0, 0.3333, 0.1688], ["N", 0.0, 0.5, 0.1827], ["N", 0.1667, 0.8333, 0.1827], ["N", 0.0, 0.0, 0.1827], ["N", 0.1667, 0.3333, 0.1827], ["N", 0.3333, 0.6667, 0.1827], ["N", 0.3333, 0.1667, 0.1827], ["N", 0.5, 0.5, 0.1827], ["N", 0.6667, 0.8333, 0.1827], ["N", 0.5, 0.0, 0.1827], ["N", 0.6667, 0.3333, 0.1827], ["N", 0.8333, 0.6667, 0.1827], ["N", 0.8333, 0.1667, 0.1827], ["Ga", 0.0, 0.5, 0.2251], ["Ga", 0.1667, 0.8333, 0.2251], ["Ga", 0.0, 0.0, 0.2251], ["Ga", 0.1667, 0.3333, 0.2251], ["Ga", 0.3333, 0.6667, 0.2251], ["Ga", 0.3333, 0.1667, 0.2251], ["Ga", 0.5, 0.5, 0.2251], ["Ga", 0.6667, 0.8333, 0.2251], ["Ga", 0.5, 0.0, 0.2251], ["Ga", 0.6667, 0.3333, 0.2251], ["Ga", 0.8333, 0.6667, 0.2251], ["Ga", 0.8333, 0.1667, 0.2251], ["N", 0.1667, 0.6667, 0.239], ["N", 0.3333, 1.0, 0.239], ["N", 0.1667, 0.1667, 0.239], ["N", 0.3333, 0.5, 0.239], ["N", 0.5, 0.8333, 0.239], ["N", 0.5, 0.3333, 0.239], ["N", 0.6667, 0.6667, 0.239], ["N", 0.8333, 1.0, 0.239], ["N", 0.6667, 0.1667, 0.239], ["N", 0.8333, 0.5, 0.239], ["N", 0.0, 0.8333, 0.239], ["N", 1.0, 0.3333, 0.239], ["H", 0.3333, 1.0, 0.2611], ["H", 0.1667, 0.1667, 0.2611], ["H", 0.3333, 0.5, 0.2611], ["H", 0.5, 0.8333, 0.2611], ["H", 0.6667, 0.6667, 0.2611], ["H", 0.6667, 0.1667, 0.2611], ["H", 0.8333, 0.5, 0.2611], ["H", 0.0, 0.8333, 0.2611], ["H", 1.0, 0.3333, 0.2611], ["Ta", 0.1475, 0.1436, 0.9392], ["Ti", 0.326, 0.5934, 0.7135], ["O", 0.3862, 0.6901, 0.9652], ["Ti", 0.9909, 0.8283, 0.6661], ["N", 0.3458, 0.7973, 0.701], ["O", 0.8547, 0.867, 0.9025], ["O", 0.634, 0.1748, 0.7614], ["O", 0.8564, 0.2165, 0.7449], ["O", 0.0984, 0.9344, 0.6997], ["O", 0.772, 0.4553, 0.7966], ["O", 0.9537, 0.1082, 0.7042], ["O", 0.1704, 0.3007, 0.6457], ["O", 0.5598, 0.1776, 0.701], ["O", 0.9682, 0.9801, 0.6495], ["O", 0.0507, 0.5166, 0.9598], ["O", 0.6626, 0.8291, 0.6503], ["Ta", 0.8176, 0.3275, 0.7774], ["O", 0.7965, 0.6791, 0.7548], ["O", 0.382, 0.5201, 0.7431], ["N", 0.5905, 0.1027, 0.8652], ["Ta", 0.4343, 0.126, 0.8852], ["O", 0.3054, 0.6982, 0.9153], ["O", 0.3661, 0.8184, 0.856], ["O", 0.2745, 0.6683, 0.7509], ["Ti", 0.1234, 0.5722, 0.9239], ["O", 0.1768, 0.2345, 0.7456], ["O", 0.9566, 0.6681, 0.6952], ["O", 0.3005, 0.1373, 0.9629], ["O", 0.7749, 0.4309, 0.7433], ["N", 0.5028, 0.2701, 0.9122], ["Ti", 0.6715, 0.1795, 0.67], ["O", 0.7838, 0.6687, 0.8577], ["Ti", 0.6687, 0.0419, 0.7384], ["O", 0.1253, 0.831, 0.6456], ["O", 0.1216, 0.5221, 0.7069], ["Ta", 0.6689, 0.6571, 0.6738], ["O", 0.0313, 0.6396, 0.9039], ["N", 0.2298, 0.058, 0.91], ["O", 0.6575, 0.8577, 0.961], ["O", 0.4748, 0.9335, 0.7535], ["O", 0.0797, 0.3831, 0.8397], ["Ta", 0.3806, 0.3935, 0.7695], ["O", 0.2631, 0.4576, 0.7946], ["O", 0.0581, 0.7282, 0.8512], ["O", 0.5964, 0.6116, 0.9181], ["O", 0.6001, 0.8576, 0.9095], ["Ti", 0.3485, 0.1657, 0.8245], ["O", 0.476, 0.9853, 0.9626], ["Ta", 0.613, 0.4354, 0.9333], ["O", 0.3604, 0.2059, 0.6441], ["Ti", 0.7681, 0.2306, 0.8512], ["O", 0.3123, 0.0361, 0.7448], ["O", 0.4978, 0.4538, 0.9619], ["O", 0.968, 0.9526, 0.8504], ["O", 0.1888, 0.8424, 0.9588], ["Ti", 0.5376, 0.9152, 0.8737], ["O", 0.1758, 0.3023, 0.9594], ["O", 0.8028, 0.6989, 0.9596], ["Ti", 0.4435, 0.0763, 0.7747], ["Ti", 0.1927, 0.5737, 0.7841], ["Ti", 0.1188, 0.0603, 0.8737], ["O", 0.8757, 0.1803, 0.8712], ["O", 0.8219, 0.1446, 0.6508], ["Ti", 0.3136, 0.9962, 0.9393], ["O", 0.8189, 0.8108, 0.6962], ["O", 0.3641, 0.7083, 0.6455], ["N", 0.1798, 0.2213, 0.8521], ["N", 0.8125, 0.6801, 0.6476], ["O", 0.3356, 0.9879, 0.8073], ["O", 0.0994, 0.7684, 0.745], ["O", 0.2707, 0.2449, 0.7987], ["O", 0.5408, 0.5159, 0.7898], ["O", 0.4779, 0.2344, 0.7921], ["Ti", 0.1951, 0.0868, 0.7253], ["O", 0.0134, 0.5103, 0.6473], ["Ta", 0.3273, 0.3313, 0.666], ["O", 0.2088, 0.7051, 0.8073], ["O", 0.7585, 0.9656, 0.7529], ["Ta", 0.9712, 0.1227, 0.7521], ["Ta", 0.4862, 0.8332, 0.6724], ["O", 0.641, 0.4962, 0.6944], ["Ti", 0.1362, 0.2869, 0.8169], ["N", 0.0097, 0.9695, 0.7479], ["Ta", 0.8916, 0.5919, 0.8745], ["Ti", 0.0633, 0.2957, 0.8754], ["Ti", 0.2313, 0.8286, 0.8367], ["Ta", 0.7285, 0.7743, 0.9331], ["O", 0.8345, 0.4167, 0.859], ["O", 0.7828, 0.2221, 0.8112], ["O", 0.497, 0.5041, 0.6483], ["Ti", 0.2945, 0.8338, 0.736], ["O", 0.5195, 0.6988, 0.6942], ["O", 0.0131, 0.4473, 0.7762], ["O", 0.6921, 0.3661, 0.9604], ["O", 0.9951, 0.167, 0.7916], ["O", 0.5288, 0.0036, 0.6489], ["O", 0.6583, 0.8749, 0.8539], ["Ta", 0.9787, 0.5127, 0.686], ["Ti", 0.8465, 0.0159, 0.6759], ["O", 0.9968, 0.0053, 0.9596], ["O", 0.7677, 0.5261, 0.9067], ["Ti", 0.6341, 0.3524, 0.7162], ["O", 0.3012, 0.4576, 0.6903], ["N", 0.424, 0.968, 0.9094], ["Ti", 0.7972, 0.8363, 0.864], ["O", 0.665, 0.294, 0.645], ["O", 0.4722, 0.26, 0.8508], ["O", 0.6694, 0.0024, 0.696], ["O", 0.0654, 0.1571, 0.9034], ["O", 0.3045, 0.219, 0.6988], ["Ta", 0.9549, 0.7918, 0.7314], ["O", 0.0993, 0.4225, 0.9028], ["Ti", 0.6867, 0.5089, 0.7707], ["O", 0.8111, 0.3467, 0.6929], ["O", 0.5202, 0.3725, 0.7449], ["O", 0.2579, 0.0164, 0.8555], ["Ta", 0.4602, 0.8322, 0.9369]]}, "definitions": "The barrier for holes is the channel's valence edge less the insulator's, and that for electrons is the insulator's conduction edge less the channel's. By our own rule, the glass's valence edge passes over one filled level for every 20 anions, which in oxides usually puts it 0.2 to 0.7 eV under the highest, and with nitrogen can put it further. Its conduction edge passes over up to as many empty levels that are spread over fewer than ten atoms.", "run_times": ["r²SCAN and HSE06 on the channel's crystal (4 atoms): 11 s on 16 vCPUs (Intel Xeon).", "melt, quench and vibrations of the glass with PET-MAD, 6 runs (102 atoms): 1,533 to 1,703 s each on 4 vCPUs (AMD EPYC).", "r²SCAN relaxation of the glass in the DFT code, 6 runs (102 atoms): 271 to 496 s each on 16 vCPUs (AMD EPYC, Intel Xeon).", "levels of the glass in the DFT code, once with HSE06 and twice with dielectric-dependent PBE0, 6 runs (102 atoms): 257 to 975 s each on 16 vCPUs (AMD EPYC, Intel Xeon).", "melt and quench of the insulator on the channel with PET-MAD, 10 runs (285 atoms): 601 to 1,487 s each on 16 vCPUs (AMD EPYC, Intel Xeon).", "r²SCAN relaxation of the stack in the DFT code, 10 runs (375 atoms): 484 to 1,054 s each on 16 vCPUs (AMD EPYC, Intel Xeon)."]}